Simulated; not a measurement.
{"formula": "Ti4Ni2O", "space_group": "Fd-3m", "property": "the elastic constants, and the bulk, shear and Young's moduli", "method": {"name": "small strains, starting from the crystal as relaxed in vdW-DF3-opt2", "program": "VASP 6.6.1", "run_in": "vdW-DF3-opt2", "as_run": ["VASP strained the relaxed crystal, in vdW-DF3-opt2."], "in_general": "The cell is strained slightly along each independent direction, its atoms are relaxed, and the elastic constants are read from the stresses, in the ground state's own method and magnetic order. The moduli are Hill's means for a dense polycrystal at 0 K. They say how a perfect crystal gives at first, and nothing of when it yields or breaks. Our DFT code, VASP or ABINIT gives the forces and stresses, and our own scripts fit the constants to them. Outside our DFT code they also relax the atoms, and they correct VASP's stress for its cutoff."}, "notes": ["VASP strained the relaxed crystal, in vdW-DF3-opt2."], "values": {"bulk_modulus_in_GPa": null, "shear_modulus_in_GPa": null, "Young's_modulus_in_GPa": null}, "structure": {"origin_choice": 2, "cell": {"a": 11.236}, "sites": [["Ti", "16c", 0, 0, 0], ["Ti", "48f", 0.4424, 0.125, 0.125], ["Ni", "32e", 0.212, 0.212, 0.212], ["O", "16d", 0.5, 0.5, 0.5]], "relaxed_in": "vdW-DF3-opt2", "starting_structure": "a measured one from the Crystallography Open Database"}, "notes_on_the_results": {"notes": ["Stiffness: no result. A strained cell's calculation didn't finish."]}, "run_times": {"this_calculation": ["The learned potential PET-OMat, finite-difference Hessian to precondition DFT's relaxation (28 atoms): 12 s on 4 vCPUs (AMD EPYC).", "VASP, vdW-DF3-opt2 relaxation in a fixed cell for the elastic constants, unfinished (28 atoms, 8×8×8 k-mesh, spin-polarised): 10 h on 32 vCPUs (AMD EPYC).", "Together these used 320 vCPU-hours."]}}